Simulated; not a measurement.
{"formula": "BiInSnO6", "space_group": "P4_2nm", "property": "elastic stiffness", "method": {"name": "r²SCAN, from the stresses under strains of about 1% with the atoms relaxed, at 0 K", "program": "dft", "known_error": "In our tests of r²SCAN on semiconductors and insulators without moments, the bulk modulus was typically 6% from the measured one (167 crystals), and the shear modulus 4%, mostly too high (57). The strained cells have tetrahedra with Blöchl's correction."}, "notes": ["The constants are the independent ones, in Voigt's notation, with x along a and y in the plane of a and b.", "The first three moduli are a polycrystal's, as Hill's means of Reuss's and Voigt's bounds, and they give the sound speeds and the Debye temperature. The hydrostatic bulk modulus is a single crystal's, in the limit of zero pressure. The minimum conductivity is Cahill's estimate of what vibrations alone would carry in the same solid fully disordered, at high temperature, and isn't the crystal's.", "An elastically stable crystal can still have unstable vibrations.", "The values leave out spin–orbit coupling.", "The remaining notes are on the crystal's structure and ground state.", "The gap of an oxide of Zn, Cd, In or tetravalent Sn in r²SCAN is often half the real one."], "caution": "Some of these results are doubtful; see the notes after them.", "structure": {"cell": {"a": 4.859, "c": 9.838}, "sites": [["Bi", "2a", 0, 0, 0], ["In", "2a", 0, 0, 0.3329], ["Sn", "2a", 0, 0, 0.666], ["O", "4c", 0.1889, 0.1889, 0.8306], ["O", "4c", 0.1939, 0.1939, 0.5055], ["O", "4c", 0.1991, 0.1991, 0.1628]], "relaxed_in": "r²SCAN", "starting_structure": "a calculated one from the Alexandria database"}, "values": {"bulk_modulus_GPa": 175, "shear_modulus_GPa": 76.1, "young_modulus_GPa": 199, "poisson_ratio": 0.31, "elastically_stable": true, "elastic_constants_GPa": {"C11": 207, "C12": 149, "C13": 134, "C33": 362, "C44": 74.7, "C66": 173}, "density_g_per_cm3": 7.7, "hydrostatic_bulk_modulus_GPa": 171, "bulk_modulus_bounds_GPa": [171, 179], "shear_modulus_bounds_GPa": [63.7, 88.5], "universal_anisotropy_index": 2.0, "bulk_over_shear_modulus": 2.29, "young_moduli_along_x_y_z_GPa": [94.8, 94.8, 262], "linear_compressibilities_along_x_y_z_per_TPa": [2.46, 2.46, 0.95], "longitudinal_sound_speed_km_per_s": 5.99, "transverse_sound_speed_km_per_s": 3.14, "mean_sound_speed_km_per_s": 3.52, "debye_temperature_K": 446, "minimum_lattice_thermal_conductivity_W_per_m_K": 1.2}, "ground_state": {"method": "r²SCAN", "program": "dft", "energy_above_hull_meV_per_atom": 26, "magnetic_order": "none"}, "notes_on_the_results": {"notes": ["The crystal is so anisotropic that its polycrystal's shear modulus, and what follows from that, is only a rough guide."]}, "run_times": {"this_property": ["r²SCAN relaxation in a fixed cell for the elastic constants, 4 runs (18 atoms, 1,372 k-points, 5 steps): 53 s to 1.9 min each on 16 vCPUs (AMD EPYC), summing to 5.0 min."]}}